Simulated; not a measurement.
{"formula": "RbAgSnCl6", "space_group": "P-31c", "property": "electric field gradients and quadrupole couplings", "method": {"name": "r²SCAN+rVV10", "program": "dft", "known_error": "In our tests on 74 crystals, 83 quadrupole couplings of various elements lay typically 10% from the measured ones, and within 25% four times in five, though small ones can be far off."}, "notes": ["The gradients are for atoms at rest. Vzz is the tensor's principal value of largest size. A coupling is the size of eQVzz/h, for the isotope's tabulated quadrupole moment Q (Stone, IAEA, INDC(NDS)-0833, 2021).", "Spin–orbit coupling is left out, which can move the gradients at and beside Sn. In our tests it moved some heavy elements' by next to nothing, and Bi's in Bi₂Se₃ by over half.", "The remaining notes are on the crystal's structure and ground state.", "r²SCAN+rVV10 puts Cu's and Ag's filled d levels too high, so such a compound's gap is typically 1 to 2 eV too narrow, and can close."], "values": {"sites": {"Rb": {"Vzz_1e21_V_per_m2": -1.89, "asymmetry": 0.0, "isotope": "87Rb", "quadrupole_coupling_size_MHz": 6.11, "highest_NQR_line_MHz": 3.06}, "Ag": {"Vzz_1e21_V_per_m2": 2.27, "asymmetry": 0.0}, "Sn": {"Vzz_1e21_V_per_m2": -0.34, "asymmetry": 0.0}, "Cl": {"Vzz_1e21_V_per_m2": 16.5, "asymmetry": 0.34, "Vzz_axis": "towards a neighbouring Sn", "isotope": "35Cl", "quadrupole_coupling_size_MHz": 32.7, "highest_NQR_line_MHz": 16.7}}}, "structure": {"cell": {"a": 6.805, "c": 13.794}, "sites": [["Rb", "2b", 0, 0, 0], ["Ag", "2c", "1/3", "2/3", 0.25], ["Sn", "2d", "2/3", "1/3", 0.25], ["Cl", "12i", 0.0312, 0.3837, 0.6464]], "relaxed_in": "r²SCAN+rVV10", "starting_structure": "a calculated one from the Alexandria database"}, "ground_state": {"method": "r²SCAN+rVV10", "program": "dft", "energy_above_hull_meV_per_atom": 50, "magnetic_order": "none"}, "notes_on_the_results": {"notes": ["By Löwdin's projections, Cl's p orbital along the axis of Vzz holds 1.63 electrons, and the two across it 1.93 each on average. These counts move charge from anions to cations, so they compare only between sites with like neighbours, and to about 0.03 electron. In our tests such counts followed large changes of a gradient, but not always those of about 10%."]}, "run_times": {"this_property": ["r²SCAN+rVV10 single point with electric field gradients (18 atoms, 75 k-points): 58 s on 4 vCPUs (Intel Xeon).", "r²SCAN+rVV10 single point (18 atoms, 75 k-points): 48 s on 4 vCPUs (Intel Xeon).", "Together these used 7.1 vCPU-minutes."]}}